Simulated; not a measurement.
{"formula": "Mg3Rh2Ag", "space_group": "Cmmm", "property": "plasma frequency and Fermi velocity", "method": {"name": "r²SCAN", "program": "The DFT code and BoltzTraP2 26.3.1", "known_error": "In our tests on 28 metals, its plasma frequencies missed the measured ones by 13% in the median and were mostly too high, most of all in the magnets Fe and FeSn, at 1.7 and 2.6 times the measured."}, "notes": ["BoltzTraP2 interpolated the bands from 360 irreducible k-points. The sums over the Fermi surface are at 300 K, without spin–orbit coupling. The plasma frequency is Drude's, unscreened. All electrons are taken to have one mean free path λ, which isn't calculated. Correlations that make electrons heavier are left out."], "values": {"plasma_frequency_eV": 4.87, "rms_fermi_velocity_1e5_m_per_s": 8.51, "resistivity_times_mean_free_path_1e-16_ohm_m2": 18.9, "lowest_plasma_frequency_eV": 4.14, "highest_plasma_frequency_eV": 5.32, "resistivity_times_mean_free_path_along_best_axis_1e-16_ohm_m2": 17.0, "resistivity_times_mean_free_path_along_worst_axis_1e-16_ohm_m2": 24.1}, "structure": {"cell": {"a": 4.404, "b": 13.197, "c": 3.213}, "sites": [["Mg", "2a", 0, 0, 0], ["Mg", "4i", 0, 0.3233, 0], ["Rh", "4j", 0, 0.1604, 0.5], ["Ag", "2c", 0.5, 0, 0.5]], "relaxed_in": "r²SCAN", "starting_structure": "a calculated one from the Alexandria database"}, "ground_state": {"method": "r²SCAN", "program": "dft", "energy_above_hull_meV_per_atom": 0, "magnetic_order": "none"}, "notes_on_the_results": {"notes": ["The plasma frequency is 5.32 eV along b, 5.08 along a and 4.14 along c, with a root mean square of 4.87. On their own k-mesh, these sums have 0.20 states per eV and atom at the Fermi level.", "The resistivity times λ is 17.0 × 10⁻¹⁶ Ω m² along b, 17.1 along a and 24.1 along c, with a harmonic mean of 18.9."]}, "run_times": {"this_property": ["r²SCAN single point with band energies, 2 runs (6 atoms, 432 k-points): 14 s (bands at 149 k-points) and 21 s (bands at 320 k-points) on 4 vCPUs (AMD EPYC).", "r²SCAN single point with band energies (6 atoms, 432 k-points, bands at 360 k-points): 6 s on 16 vCPUs (Intel Xeon).", "BoltzTraP2, band interpolation and Boltzmann transport, 2 runs (6 atoms): 7 s (5 bands, 360 irreducible k-points) and 8 s (6 bands, 149 irreducible k-points) on 4 vCPUs (AMD EPYC).", "Together these used 4.9 vCPU-minutes."]}}